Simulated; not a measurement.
{"formula": "Cs3ThNp2Se6", "space_group": "C2/m", "property": "Bader charges", "method": {"name": "r²SCAN+rVV10, with Bader's analysis of the density", "program": "our DFT code", "known_error": "In our tests on over 100 crystals, our DFT code's and VASP's mean charges of an element differed by 0.01 e in the median, and by about 0.3 e at most, in perchlorates, where our DFT code's match a calculation with all the electrons."}, "notes": ["A Bader charge is not an oxidation state: in a salt it's usually smaller, and in an alloy it also counts how the atoms share the space.", "Our own script averages the atoms' charges, and gives any maximum of the density on a bond between two like atoms of a non-metal or metalloid to those atoms.", "Electrons between the atoms, as in an electride, count as an atom's unless the density has a maximum there.", "The values leave out spin–orbit coupling.", "The remaining notes are on the crystal's structure and ground state.", "A partly filled 5f shell has several states in r²SCAN, and a calculation can end in one that is up to 0.1 eV per atom above the lowest, with another gap and another ranking of the magnetic orders. In our tests, r²SCAN's volumes for metals with moments on uranium, plutonium or americium ran from 6% too small to 15% too large.", "The ground state's moments on neptunium are the spins alone, without the orbital moments that spin–orbit coupling brings. The real moments on neptunium, and their order, may be quite different, and in many such metals they vanish.", "r²SCAN+rVV10 can give a metal moments that are too large, or that the real one lacks, and can choose the wrong order."], "caution": "The crystal's structure or ground state is in some doubt; see the notes after the results.", "structure": {"cell": {"a": 7.464, "b": 12.925, "c": 8.715, "beta": 106.58}, "sites": [["Cs", "2a", 0, 0, 0], ["Cs", "4g", 0, 0.3323, 0], ["Th", "2d", 0, 0.5, 0.5], ["Np", "4h", 0, 0.1665, 0.5], ["Se", "4i", 0.2339, 0, 0.6926], ["Se", "8j", 0.2291, 0.3348, 0.6921]], "relaxed_in": "r²SCAN+rVV10", "starting_structure": "a calculated one from the Alexandria database"}, "values": {"mean_charges_e": {"Cs": 0.74, "Th": 2.15, "Np": 1.73, "Se": -1.31}, "mean_basin_volumes_Å3": {"Cs": 37.7, "Th": 23.0, "Np": 23.2, "Se": 36.7}}, "ground_state": {"method": "r²SCAN+rVV10", "program": "our DFT code", "energy_above_hull_meV_per_atom": 4, "magnetic_order": "ferromagnetic", "kind_of_order_is_decided_in_this_method": false}, "notes_on_the_results": {"notes": ["The remaining notes are on the crystal's structure and ground state.", "The magnetic order is undecided, since the lowest states are too close to rank with confidence.", "The ground state's Fermi level lies about 0.6 eV above a gap of about 0.7 eV, with 1 electron between them for every 12 atoms. DFT can miss strong correlation in the 5f bands of neptunium, so the real states at the Fermi level may be quite different."]}, "run_times": {"this_property": ["Our DFT code, r²SCAN+rVV10 single point with Bader charges (12 atoms, 288 k-points, spin-polarised): 3.5 min on 16 vCPUs (Intel Xeon)."]}}